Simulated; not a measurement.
{"formula": "Mn3VO8", "space_group": "Cmc2_1", "property": "refractive index and optical absorption", "method": {"name": "r²SCAN+U by independent particles, moved to HSE06's gap, without excitons, local fields, phonons or spin–orbit coupling", "program": "dft", "known_error": "We have no test on magnets, and in our tests on 54 other crystals with direct gaps over 1.2 eV, it missed the refractive index measured below the gap by 3% on average."}, "notes": ["HSE06 can hold up moments and open a false gap in a compound that is really a metal, as many with one d electron or a mixed valence are.", "The onsets share the error of HSE06's gap. In our tests on 44 magnetic insulators of 3d metals, HSE06 missed the measured gap, mostly an edge of absorption, by 0.7 eV on average, and was usually too wide.", "The remaining notes are on the crystal's structure and ground state.", "In our tests on oxides, the gap in r²SCAN with a U missed measured ones by 0.5 eV on average, and was about as often too wide as too narrow.", "r²SCAN+U can choose the wrong magnetic order, or give one to a crystal that really has none.", "With a U, an order of the d orbitals can distort a crystal far more than it really does."], "caution": "Some of these results are doubtful; see the notes after them.", "structure": {"cell": {"a": 5.672, "b": 9.836, "c": 8.81}, "sites": [["Mn", "4a", 0, 0.1667, 0], ["Mn", "8b", 0.2478, 0.4148, 0.0019], ["V", "4a", 0, 0.3347, 0.7199], ["O", "4a", 0, 0.0015, 0.3967], ["O", "4a", 0, 0.169, 0.6137], ["O", "4a", 0, 0.3316, 0.1114], ["O", "4a", 0, 0.4789, 0.8781], ["O", "8b", 0.2192, 0.26, 0.8765], ["O", "8b", 0.2481, 0.4169, 0.6141]], "relaxed_in": "r²SCAN+U (U = 1.7 eV on Mn and 1 eV on V)", "starting_structure": "a calculated one from the Materials Project"}, "values": {"refractive_index_at_long_wavelengths": 2.59, "electronic_permittivity": 6.69, "refractive_index_at_589_nm": 2.87, "refractive_index_at_589_nm_by_polarisation": {"along a": 3.04, "along b": 2.82, "along c": 2.75}, "birefringence_at_long_wavelengths": 0.14, "birefringence_at_589_nm": 0.298, "abbe_number": null, "onset_of_direct_absorption_at_1_per_μm_eV": 2.29, "onset_above_band_gap_eV": 0.05, "onset_of_direct_absorption_at_10_per_μm_eV": 2.35, "direct_absorption_at_589_nm_per_μm": 0, "efficiency_of_an_ideal_solar_cell_0.5_μm_thick_by_direct_absorption_percent": 16.0}, "ground_state": {"method": "r²SCAN+U", "program": "dft", "energy_above_hull_meV_per_atom": 75, "magnetic_order": "antiferromagnetic"}, "notes_on_the_results": {"notes": ["Every transition is moved up by 1.33 eV, which makes the least direct gap 2.29 eV, as in HSE06. The band gap in HSE06 is 2.25 eV, and without phonons nothing is absorbed between the two.", "The transition across r²SCAN+U's least direct gap is forbidden or nearly so: its Kane energy 2|p|²/m is under 0.01 eV. The first transition at that point whose mean Kane energy is 1 eV or more lies 2.71 eV higher. But absorption is strong just above that gap, so the transition across the least direct gap doesn't describe the edge.", "Some polarisation reaches 1 per μm at 2.29 eV, and at 2.60 eV all of them do, a spread of 0.31 eV. By axis, it is first reached at 2.29 eV along a, 2.60 eV along b and 2.31 eV along c.", "Up to 9 eV, the mean ε₂, smoothed by 0.1 eV, has peaks of 1.6 at 2.4 eV, 9.0 at 5.9 eV and 6.8 at 7.9 eV.", "The mean index rises by 0.1000 from 656 to 486 nm, for an Abbe number of 18.7, which doesn't count, since the crystal absorbs at or near those wavelengths.", "Sunlight (AM1.5G) offers 9.8 mA/cm² above the band gap of 2.25 eV, of which a film 500 nm thick on a mirror, with no reflection at its front, absorbs 8.9. With only the radiative loss of a perfect absorber with that gap, a film's efficiency would be 16.0%. That is as uncertain as the absorption near the edge.", "The shift exceeds the gap that it corrects, so the strength of the absorption near the edge is uncertain. Where that absorption is strong, the index is uncertain too, even at long wavelengths. In a magnet one shift for all transitions is crude, and those within an ion's own shell, which colour many such crystals, are missing.", "The remaining notes are on the crystal's structure and ground state.", "The crystal's structure is within 0.1 Å of space group P6_3mc.", "The crystal's relaxation began in space group P6_3mc with 24 atoms in the primitive cell, and didn't keep that symmetry.", "Learned potentials relaxed some other structures of this formula and put them higher, and DFT didn't calculate them, so one may still be lower."]}, "run_times": {"this_property": ["HSE06 single point with band energies (48 atoms, 16 k-points, bands at 3 k-points, spin-polarised): 96 s on 32 vCPUs (AMD EPYC).", "r²SCAN+U single point with independent-particle optics (48 atoms, 90 k-points, 45-point k-mesh for the optics, 410 bands, k·p interpolation between the k-points, spin-polarised): 3.5 min on 16 vCPUs (AMD EPYC).", "r²SCAN+U single point with independent-particle optics (48 atoms, 90 k-points, 1 k-point for the optics, 138 empty bands, spin-polarised): 4.7 min on 16 vCPUs (AMD EPYC).", "Together these used 3.1 vCPU-hours."]}}